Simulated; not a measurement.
{"reaction": "[Hf(OH)₄(H₂O)₂] + NCS⁻ + H⁺ ⇌ [Hf(NCS)(OH)₃(H₂O)₂] + H₂O", "what": "Exchange of hydroxide, oxide or water for NCS⁻, and a proton, to give Hf(IV) with 1 × thiocyanate, at a net charge of 0", "ligand": {"name": "thiocyanate", "as_a_neutral_molecule": "HNCS", "SMILES_without_its_movable_protons,_and_with_its_donors_numbered": "[S-:1]C#[N:2]"}, "about": "An equilibrium in water at 25 °C and infinite dilution, of the sort that decides what wet etches, cleans and polishes dissolve and keep in solution. A complex here has one central atom, and is given in its lowest form found, with whatever number of bound waters that has. Ions and ligands are crossed to fill series, so many of these species would really precipitate, polymerise or react further, or form too slowly to be seen, and none of that is considered.", "series": ["Exchange of hydroxide, oxide or water for NCS⁻, and a proton, to give M(IV) with 1 × thiocyanate, at a net charge of 0", "Exchange of hydroxide, oxide or water for L, with a charge of −1, and a proton, to give Hf(IV) with 1 × L, at a net charge of 0", "Exchange of hydroxide, oxide or water for NCS⁻, and a proton, to give Hf(IV) with n × thiocyanate, at a net charge of 0", "Exchange of hydroxide, oxide or water for NCS⁻, and a proton, to give Hf(IV) with 1 × thiocyanate, at a net charge of q"], "method": {"solvent": "There are two models of the water, both inside a continuum. The fuller one gives each solute 12 explicit outer waters, beyond any that are bound to its centre. The other has no outer waters. The continuum has no hydrogen bonds, and hydrates small or highly charged ions too weakly, so without outer waters a reaction that neutralises charge is often too favourable by many powers of ten.", "structures": "The learned potential OrbMol-v2, with a cheap continuum and corrections from DFT, searched the number of bound waters, the donors, the protons' places, the shape and the conformation. The lowest forms were then relaxed in B3LYP-D4 by PySCF, in C-PCM water with SMD's radii, with def2-SVP on H to F, def2-TZVP on heavier atoms (less the main groups' f functions), and diffuse functions on N, chalcogens and halogens. They were ranked by their free energy in ωB97M-V, the main method, less 8 kJ/mol for each bound water, which is our estimate of its gain from outer waters. The lowest was given outer waters, as were any close second and any likely form with one or two more bound waters, which may last only among outer ones. The lowest of those was then taken, by that method and the potential's vibrations, or by DFT's own where those were in doubt. It's used in every method. The model with no outer waters uses the form from which that cluster was begun, which needn't be its own lowest. Except under its clusters, a species is described below as it is with no outer waters.", "outer_waters": "The learned potential searched about 250 arrangements of the outer waters on that form, and B3LYP-D4 relaxed the whole of the likeliest cluster in which the solute keeps its protons and ligands. Its vibrations are from one-sided differences of DFT's forces, less the potential's estimate of their anharmonic error. A solute X has the chemical potential of X(H₂O)₁₂, less that of (H₂O)₁₂ at a twelfth of the liquid's concentration. One minimum so stands for the liquid's many arrangements. Bound waters may come off as it relaxes, which leaves more than 12 outer ones, and those further ones are subtracted at water's own chemical potential. The solute's conformation isn't searched again among the waters, so it may keep an inner hydrogen bond that they would really open. A free ligand, or an ion with only water's ligands, usually has the mean of two or three independent searches. Any CCSD(T) value with outer waters is ωB97M-V's, plus what CCSD(T) changes in the reaction without them, in which each proton is for this counted as H₃O⁺ less H₂O. There is none if a species has another form among the waters.", "free_energies": "All methods share the terms for nuclear motion: a rigid rotor with B3LYP-D4's unscaled harmonic vibrations, from differences of its forces, with Grimme's free-rotor entropy for modes under about 100 cm⁻¹. Small imaginary wavenumbers, which waters' nearly free turns often give, count as real. The terms include the spin's multiplicity and the symmetry number, which for a complex and its clusters is that of its donors on the nearest ideal polyhedron, halved if it's chiral and its ligand isn't. A linear complex has the whole molecule's, if that is larger. Other forms, conformers and orbital degeneracy aren't counted. Solutes are at 1 mol/L, and water is the pure liquid.", "stand_ins": "So it searched again, with a closed-shell element standing in for the centre, for the outer waters of [Hf(OH)₄(H₂O)₂], and for the outer waters of [Hf(NCS)(OH)₃(H₂O)₂]. DFT relaxed both results with the real element, and the second was taken if it was clearly lower or a new form.", "energies": "Final energies are single points by PySCF, in the def2-TZVPD basis with density fitting, in SMD's continuum of water at 25 °C, with SMD18's radii for Br and I and at least 2 Å for each metal. Elements past Kr have def2's scalar-relativistic core potentials, and there is no other relativity, no spin–orbit coupling and no counterpoise correction. The second continuum is C-PCM, with 1.2 times the van der Waals radii (1.32 Å for H, and at least 2.4 Å for metals) and no surface tensions. The values in a vacuum are on the same structures. There most ions with two or more negative charges don't bind their last electrons, which only the basis holds in. CCSD(T) is a composite estimate of its basis limit in a vacuum, with ωB97M-V's solvation energy added: Hartree–Fock in quadruple zeta, MP2's correlation extrapolated from triple and quadruple zeta (both by PySCF), and Psi4's DLPNO-CCSD(T) less its local MP2 in triple zeta, with its normal cut-offs, but for a tight one on pairs and looser ones on triples. The bases are jun-cc-pV(n+d)Z for H, B to F and Al to Cl, cc-pwCVnZ for the d block, and aug-cc-pwCVnZ less its highest diffuse shell for the heavier p block, with core potentials from Cu on. The d block's outer cores and the heavier p block's d shells are correlated, and other cores are frozen. On 14 small reactions of ours, the local approximation was 0.014 eV (0.6% of their mean size) from canonical CCSD(T) on average, and at most 0.04 eV (3%), and bound every complex a little too weakly.", "water": "With outer waters, a water molecule's chemical potential is the step from (H₂O)₁₂ to (H₂O)₁₃, by the means of about 16 searches of each. Without them, it's that of one molecule in the continuum, at 55.34 mol/L.", "protons": "With outer waters, the proton's chemical potential is calculated, as the step from (H₂O)₁₂ to H⁺(H₂O)₁₂. Without them it isn't calculated: its hydration free energy is −1112.5 kJ/mol, which Tissandier and colleagues derived from measurements (as given by Kelly, Cramer and Truhlar, J. Phys. Chem. B 111, 408).", "properties": "Charges, spins and Wiberg's bond orders are of ωB97M-V's orbitals in SMD, in intrinsic atomic orbitals that are built on the free atoms' Hartree–Fock orbitals. The frontier levels are that calculation's too, where the lowest empty one is often a diffuse state, and the dipole is about the centre of mass.", "tests": "Of 464 species that were searched again with twice the starts, 13 came out over 14 kJ/mol lower with outer waters, which is 2.5 powers of ten in a constant, and 13 as much higher. The largest fall was 25 kJ/mol. Of 925 searches of outer waters on ions that had several, 1 ended over 25 kJ/mol above their middle one, or the lower of two. Such a stray is left out, but wouldn't be noticed in a complex with a ligand, which nearly always has only one. In 189 reactions with no outer waters, ωB97M-V/def2-QZVPPD was 2.9 kJ/mol from the main method on average (4.2% of their free energies' mean size). In 189 reactions with no outer waters, ωB97M-V by Psi4 was 0.9 kJ/mol from the main method on average (1.3% of their free energies' mean size).", "runs": "The runs below include those on rival forms, whose warnings needn't apply to the forms that are used."}, "results": [{"model": "with 12 outer waters", "equation": "[Hf(OH)₄(H₂O)₂] + NCS⁻ + H⁺ ⇌ [Hf(NCS)(OH)₃(H₂O)₂] + H₂O", "known_error": "We found too few measured constants of this sort to check it. As a rough guide, this is the check of our binding constants. Against 553 binding constants that were measured, or follow from measured constants, ωB97M-V's values with 12 outer waters were 2.5 powers of ten off on average (50% of their mean size), with a mean error of +1.8.", "scatter": "Independent searches of one solute's outer waters scatter by about 6 kJ/mol, which here is a standard deviation of about 1.3 in the value.", "log₁₀ K of exchange": {"ωB97M-V": 6.3, "PBE0-D3(BJ)": 6.7, "r²SCAN-D4": 5.7, "CCSD(T)": 6.3}, "agreement": "The 4 methods agree in sign, and span 1.0, or 16% of ωB97M-V's value. They share the structures and the model of the water, whose errors aren't in that spread."}, {"model": "with no outer waters", "equation": "[Hf(OH)₄(H₂O)₂] + NCS⁻ + H⁺ ⇌ [Hf(NCS)(OH)₃(H₂O)₂] + H₂O", "known_error": "We found too few measured constants of this sort to check it. As a rough guide, this is the check of our binding constants. Against 553 binding constants that were measured, or follow from measured constants, ωB97M-V's values with no outer waters were 9.3 powers of ten off on average (185% of their mean size), with a mean error of +9.3.", "log₁₀ K of exchange": {"ωB97M-V": 8.0, "PBE0-D3(BJ)": 11.9, "r²SCAN-D4": 10.6, "LC-ωPBE-D3(BJ)": 11.3, "CCSD(T)": 9.6}, "agreement": "The 5 methods agree in sign, and span 3.9, or 49% of ωB97M-V's value. They share the structures and the model of the water, whose errors aren't in that spread.", "in_another_continuum": {"ωB97M-V in C-PCM": 6.8}}], "free_energy's_parts_kJ_per_mol": {"ωB97M-V energy in a vacuum": -1435.3, "ωB97M-V SMD solvation": 226.0, "the protons' cited hydration": 1112.5, "B3LYP-D4 nuclear motion, with spin and symmetry": 51.4, "total with no outer waters": -45.4, "ωB97M-V change to the model with outer waters": 9.2, "total with 12 outer waters": -36.2}, "species": [{"species": "[Hf(OH)₄(H₂O)₂]", "spin": "singlet", "coordination_number": 6, "shape": "distorted octahedral", "opposite_each_other": ["H₂O and OH", "H₂O and OH", "OH and OH"], "bonds_to_the_centre": [{"donor": "OH", "B3LYP-D4_lengths_Å": [2.021, 2.024, 2.038, 2.04], "ωB97M-V_bond_orders": [0.82, 0.81, 0.76, 0.76]}, {"donor": "H₂O", "B3LYP-D4_lengths_Å": [2.356, 2.368], "ωB97M-V_bond_orders": [0.29, 0.28]}], "ωB97M-V_charges_e": {"Hf": 1.69, "H₂O, on average": 0.17, "OH, on average": -0.51}, "most_positive_proton": {"on": "O", "ωB97M-V_charge_e": 0.435, "B3LYP-D4_bond_length_Å": 0.971}, "ωB97M-V_levels_eV": {"highest filled": -10.552, "lowest empty": 0.599}, "ωB97M-V_dipole_D": 15.72, "ωB97M-V_SMD_solvation_energy_kJ_per_mol": -217.2, "CCSD_T1_diagnostic": 0.015, "B3LYP-D4_zero_point_energy_kJ_per_mol": 253.5, "symmetry_number": 2, "searched": {"relaxations by the learned potential": 264, "constitutions ranked by DFT": 9, "forms that DFT began to relax": 6}, "other_forms": [{"form": "[Hf(OH)₄(H₂O)]", "spin": "singlet", "shape": "trigonal bipyramidal", "donors": {"OH": 4, "H₂O": 1}, "free_energy_above_it_with_no_outer_waters_kJ_per_mol": {"ωB97M-V": 10.7, "PBE0-D3(BJ)": 4.7, "r²SCAN-D4": 11.2, "LC-ωPBE-D3(BJ)": 7.1}}], "its_clusters_with_outer_waters": [{"hydrogen_bonds_given_to_the_outer_waters": 7, "hydrogen_bonds_taken_from_them": 5, "ωB97M-V_charge_on_them_e": 0.03, "B3LYP-D4_bonds_to_the_centre_Å": {"OH": [1.998, 2.036, 2.067, 2.097], "H₂O": [2.283, 2.369]}, "ωB97M-V_chemical_potential_less_that_with_no_outer_waters_kJ_per_mol": -18.2}, {"hydrogen_bonds_given_to_the_outer_waters": 8, "hydrogen_bonds_taken_from_them": 5, "ωB97M-V_charge_on_them_e": 0.0, "B3LYP-D4_bonds_to_the_centre_Å": {"OH": [2.013, 2.021, 2.071, 2.114], "H₂O": [2.293, 2.334]}, "ωB97M-V_chemical_potential_less_that_with_no_outer_waters_kJ_per_mol": -17.4}, {"hydrogen_bonds_given_to_the_outer_waters": 6, "hydrogen_bonds_taken_from_them": 4, "ωB97M-V_charge_on_them_e": 0.13, "B3LYP-D4_bonds_to_the_centre_Å": {"OH": [2.0, 2.057, 2.061, 2.087], "H₂O": [2.28, 2.326]}, "ωB97M-V_chemical_potential_less_that_with_no_outer_waters_kJ_per_mol": -18.5}]}, {"species": "NCS⁻", "spin": "singlet", "ωB97M-V_most_negative_donor's_charge_e": -0.61, "ωB97M-V_levels_eV": {"highest filled": -8.146, "lowest empty": 1.09}, "ωB97M-V_dipole_D": 2.58, "ωB97M-V_SMD_solvation_energy_kJ_per_mol": -224.2, "CCSD_T1_diagnostic": 0.0158, "B3LYP-D4_zero_point_energy_kJ_per_mol": 22.8, "symmetry_number": 1, "searched": {"relaxations by the learned potential": 88, "constitutions ranked by DFT": 1, "forms that DFT began to relax": 1}, "its_clusters_with_outer_waters": [{"hydrogen_bonds_given_to_the_outer_waters": 0, "hydrogen_bonds_taken_from_them": 6, "ωB97M-V_charge_on_them_e": -0.23, "ωB97M-V_chemical_potential_less_that_with_no_outer_waters_kJ_per_mol": -6.0}, {"hydrogen_bonds_given_to_the_outer_waters": 0, "hydrogen_bonds_taken_from_them": 4, "ωB97M-V_charge_on_them_e": -0.2, "ωB97M-V_chemical_potential_less_that_with_no_outer_waters_kJ_per_mol": -6.0}, {"hydrogen_bonds_given_to_the_outer_waters": 0, "hydrogen_bonds_taken_from_them": 4, "ωB97M-V_charge_on_them_e": -0.2, "ωB97M-V_chemical_potential_less_that_with_no_outer_waters_kJ_per_mol": -1.1}]}, {"species": "[Hf(NCS)(OH)₃(H₂O)₂]", "spin": "singlet", "coordination_number": 6, "shape": "distorted octahedral", "opposite_each_other": ["H₂O and OH", "H₂O and OH", "N of NCS and OH"], "bonds_to_the_centre": [{"donor": "N of NCS", "B3LYP-D4_lengths_Å": [2.219], "ωB97M-V_bond_orders": [0.48]}, {"donor": "OH", "B3LYP-D4_lengths_Å": [1.994, 1.999, 2.011], "ωB97M-V_bond_orders": [0.89, 0.87, 0.82]}, {"donor": "H₂O", "B3LYP-D4_lengths_Å": [2.328, 2.331], "ωB97M-V_bond_orders": [0.3, 0.3]}], "ωB97M-V_charges_e": {"Hf": 1.69, "NCS": -0.67, "OH, on average": -0.46, "H₂O, on average": 0.18}, "most_positive_proton": {"on": "O", "ωB97M-V_charge_e": 0.441, "B3LYP-D4_bond_length_Å": 0.971}, "ωB97M-V_levels_eV": {"highest filled": -8.925, "lowest empty": 0.567}, "ωB97M-V_dipole_D": 15.27, "ωB97M-V_SMD_solvation_energy_kJ_per_mol": -184.6, "CCSD_T1_diagnostic": 0.0159, "B3LYP-D4_zero_point_energy_kJ_per_mol": 244.7, "symmetry_number": 1, "searched": {"relaxations by the learned potential": 176, "constitutions ranked by DFT": 17, "forms that DFT began to relax": 9}, "other_forms": [{"form": "[Hf(NCS)(OH)₃(H₂O)₃]", "spin": "singlet", "shape": "pentagonal bipyramidal", "donors": {"N of NCS": 1, "OH": 3, "H₂O": 3}, "free_energy_above_it_with_no_outer_waters_kJ_per_mol": {"ωB97M-V": 27.8, "PBE0-D3(BJ)": 35.5, "r²SCAN-D4": 28.3, "LC-ωPBE-D3(BJ)": 34.4}}], "B3LYP-D4_harmonic_wavenumbers_cm⁻¹": "69i 40 41 72 103 105 112 127 137 149 160 166 169 179 190 201 224 229 265 283 305 316 357 365 498 501 513 519 543 558 601 880 1563 1564 2109 3751 3752 3827 3828 3841 3847 3850", "B3LYP-D4_atoms_Å": "Hf 0.000 0.000 0.000; S -3.035 -3.210 -2.377; C -2.051 -2.197 -1.601; N -1.325 -1.454 -1.028; O -0.177 -0.809 1.814; O 0.668 1.840 0.460; O -0.123 0.900 -2.146; O -2.090 1.004 0.215; O 1.698 -0.938 -0.482; H -0.766 -0.571 2.542; H 0.431 2.697 0.083; H -0.774 0.582 -2.792; H -0.090 1.866 -2.244; H -2.850 0.704 -0.309; H -2.136 1.974 0.237; H 2.286 -0.744 -1.225", "its_clusters_with_outer_waters": [{"hydrogen_bonds_given_to_the_outer_waters": 6, "hydrogen_bonds_taken_from_them": 7, "ωB97M-V_charge_on_them_e": 0.02, "B3LYP-D4_bonds_to_the_centre_Å": {"N of NCS": [2.22], "OH": [2.017, 2.02, 2.053], "H₂O": [2.289, 2.294]}, "ωB97M-V_chemical_potential_less_that_with_no_outer_waters_kJ_per_mol": -15.2}], "the_first_cluster's_B3LYP-D4_atoms_Å": "Hf 0.000 0.000 0.000; S -3.257 -2.505 -2.758; C -2.184 -1.902 -1.716; N -1.388 -1.433 -0.973; O 0.688 -1.216 1.454; O 0.741 1.773 0.723; O -1.045 1.347 -1.535; O -1.857 0.351 1.291; O 1.454 -0.375 -1.351; H 0.162 -1.546 2.197; H 0.734 2.558 0.145; H -1.225 0.975 -2.451; H -0.543 2.197 -1.668; H -2.622 0.725 0.777; H -1.652 1.006 2.008; H 1.830 0.393 -1.850; O 1.256 -2.314 -3.208; H 1.338 -1.638 -2.482; H 2.135 -2.715 -3.280; O 3.942 -1.416 -0.692; H 3.032 -1.130 -0.946; H 3.893 -1.442 0.288; O -0.735 2.152 2.979; H -1.135 3.034 3.003; H -0.105 2.170 2.214; O 2.789 1.187 -5.209; H 2.050 0.532 -5.256; H 3.583 0.689 -5.454; O 3.378 1.657 1.539; H 2.431 1.727 1.264; H 3.460 0.722 1.829; O 3.334 -1.117 2.038; H 2.354 -1.216 1.901; H 3.545 -1.609 2.845; O -3.608 1.504 -0.406; H -2.806 1.570 -0.970; H -4.189 0.881 -0.870; O 2.595 1.825 -2.551; H 2.778 1.627 -3.501; H 3.439 1.719 -2.046; O 4.708 1.300 -0.881; H 4.280 1.543 -0.024; H 4.596 0.322 -0.898; O 0.664 -0.567 -5.161; H 0.476 -1.021 -5.997; H 0.910 -1.283 -4.513; O 0.634 3.422 -1.650; H 1.409 2.955 -2.061; H 0.518 4.252 -2.134; O -1.598 0.434 -3.964; H -2.193 -0.331 -3.877; H -0.798 0.076 -4.424"}], "run_times": ["a search by a learned potential (OrbMol-v2, with a cheap continuum), with single points by B3LYP-D4 in C-PCM water in PySCF, 3 runs (3 to 18 atoms): 18 to 164 s each on 8 vCPUs (AMD EPYC).", "relaxation of the likeliest forms by B3LYP-D4 in C-PCM water, in PySCF, 2 runs (18 to 22 atoms): 314 to 1,218 s each on 8 vCPUs (AMD EPYC).", "a search by a learned potential (OrbMol-v2, with a cheap continuum), with single points and forces by B3LYP-D4 in C-PCM water in PySCF, 2 runs (21 to 22 atoms): 214 to 352 s each on 8 vCPUs (AMD EPYC).", "relaxation of the likeliest forms by B3LYP-D4 in C-PCM water, in PySCF, 2 runs (3 atoms): 17 to 25 s each on 4 vCPUs (AMD EPYC).", "vibrations by B3LYP-D4 in C-PCM water, in PySCF, 3 runs (3 to 12 atoms): 5 to 464 s each on 4 vCPUs (AMD EPYC).", "def2-TZVPD single points in PySCF, in four functionals in SMD water, and in ωB97M-V also in C-PCM and a vacuum, 10 runs (3 to 19 atoms): 11 to 541 s each on 4 vCPUs (AMD EPYC).", "vibrations by B3LYP-D4 in C-PCM water, in PySCF, 3 runs (15 to 19 atoms): 211 to 434 s each on 16 vCPUs (AMD EPYC).", "a search for forms with more bound waters by a learned potential (OrbMol-v2, with a cheap continuum), with single points by B3LYP-D4 in C-PCM water in PySCF, 2 runs (21 to 22 atoms): 96 to 105 s each on 8 vCPUs (AMD EPYC, Intel Xeon).", "a search of outer waters by a learned potential (OrbMol-v2, with a cheap continuum), 7 runs (39 to 52 atoms): 402 to 890 s each on 32 vCPUs (AMD EPYC, Intel Xeon).", "relaxation with outer waters by B3LYP-D4 in C-PCM water, in PySCF, 11 runs (39 to 52 atoms): 302 to 1,146 s each on 16 vCPUs (AMD EPYC, Intel Xeon).", "a search of outer waters by a learned potential (OrbMol-v2, with a cheap continuum), with a closed-shell stand-in for the centre, 4 runs (51 to 52 atoms): 645 to 1,246 s each on 32 vCPUs (AMD EPYC, Intel Xeon).", "vibrations with outer waters by B3LYP-D4 in C-PCM water, in PySCF, 11 runs (39 to 52 atoms): 837 to 4,454 s each on 32 vCPUs (AMD EPYC, Intel Xeon).", "def2-TZVPD single points in PySCF, in three functionals in SMD water, 4 runs (51 to 52 atoms): 943 to 1,315 s each on 16 vCPUs (AMD EPYC, Intel Xeon).", "def2-TZVPD single points in PySCF, in three functionals in SMD water, 3 runs (39 atoms): 801 to 912 s each on 8 vCPUs (AMD EPYC)."]}